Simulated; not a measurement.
{"formula": "NaDySe2", "space_group": "R-3m", "property": "point defect", "of": {"defect": "interstitial H"}, "method": {"name": "DD-RSH-CAM supercell at one k-point, with the atoms held where r²SCAN+rVV10 left them after a search in PBEsol, and corrected for its size", "program": "VASP 6.6.1, with our DFT code for the band gap and the permittivities, and pydefect 0.10.1 for the correction", "known_error": "Hydrogen's levels were 0.13 eV from measured ones on average in eight semiconductors."}, "notes": ["Charges from +1 to −1 were calculated, in a supercell of 48 atoms whose images lie 11.0 Å apart. There, at one mean-value k-point, away from Γ, VASP relaxed ten defect structures with PBEsol, and then, with r²SCAN+rVV10, the best at each charge that the defect held. A relaxation stops, often at its first step in the second functional, once it is predicted to gain under 4 meV more in the first or 8 meV in the second, and that gain is counted. One that runs out of steps may have up to 50 meV left. The size correction (after Kumagai and Oba) uses a static permittivity of 8.8 to 15.2 by axis.", "Only its likeliest places were calculated, so a lower one may have been missed. Only the nearest neighbours are listed, so longer bonds may be left out.", "The remaining notes are on the crystal's structure and ground state.", "Dy is calculated as trivalent, with its 4f electrons held in the core, so their moment and levels are left out. Its PAW file is pslibrary's, regenerated with an added f projector that was set by agreement with VASP.", "The gap in r²SCAN+rVV10 is usually too narrow, but the 4f levels that are left out, above all Pr's and Tb's, can really lie inside a wide gap, and make the real one narrower still."], "values": {"host_band_gap_eV": 3.1, "stable_charges": [1, -1], "transition_levels": [{"charges": "+1/-1", "above_valence_band_eV": 1.86, "below_conduction_band_eV": 1.24}]}, "structure": {"cell": {"a": 4.103, "c": 20.584}, "sites": [["Na", "3a", 0, 0, 0], ["Dy", "3b", 0, 0, 0.5], ["Se", "6c", 0, 0, 0.2442]], "relaxed_in": "r²SCAN+rVV10", "starting_structure": "a calculated one from the Materials Project"}, "ground_state": {"method": "r²SCAN+rVV10", "program": "our DFT code", "energy_above_hull_meV_per_atom": 0, "magnetic_order_without_4f_moments": "none"}, "notes_on_the_results": {"notes": ["VASP then ran DD-RSH-CAM on four of the defect's structures and on the perfect cell, with the atoms held. Those are the states that were stable in r²SCAN or might become so, and the hybrid hasn't tested any other charge. The valence-band top is the perfect cell's highest level, moved by r²SCAN's step from its k-point to the true top, and the gap of 3.1 eV is DD-RSH-CAM's by our DFT code. The 4f electrons of Dy are held in the core, so any band edge, level or trapping that they would bring is left out. DD-RSH-CAM's share of exact exchange falls from 100% at short range to 18% at long range, which is the inverse of the crystal's electronic permittivity, and is half way between at 0.4 Å.", "As the Fermi level rises through the gap, the defect's charge goes from +1 to −1. (+1/−1) lies 1.86 eV above the valence-band top and 1.24 eV below the conduction-band bottom. It takes more than one electron at once (negative U), and there the charge 0 lies 0.59 eV higher.", "Counting from the valence-band top, the study from r²SCAN+rVV10's energies, in HSE06's gap of 2.6 eV, has (+1/−1) at 1.41 eV. That puts (+1/−1) 1.21 eV below HSE06's conduction-band bottom.", "At a charge of +1, it has 1 Se at 1.54 Å. At a charge of −1, it has 3 Dy at 2.21 Å, 1 Se at 2.60 Å and 1 Na at 2.70 Å."]}, "run_times": {"this_property": ["Our DFT code, r²SCAN DFPT permittivity and Born charges with their ground state (4 atoms, 108 k-points, 864-point k-mesh for the field's response in a reduced basis, 1,176-point k-mesh for the sum of the electric susceptibility): 3.4 min on 4 vCPUs (AMD EPYC).", "Our DFT code, RPA@r²SCAN dielectric matrix at one q-point with its ground state (4 atoms, 4 k-points, 898 empty bands, 150 eV screening cutoff): 15 s on 16 vCPUs (Intel Xeon).", "Our DFT code, DD-RSH-CAM single point (4 atoms, 108 k-points): 21 s on 16 vCPUs (Intel Xeon).", "Our DFT code, r²SCAN single point, 2 runs (4 atoms): 6 s (108 k-points) and 8 s (400 k-points) on 4 vCPUs (AMD EPYC).", "Our DFT code, r²SCAN single point with band energies, 3 runs (4 atoms): from 6 s (108 k-points, bands at 8 k-points) to 7 s (196 k-points, bands at 4 k-points) on 4 vCPUs (AMD EPYC), summing to 20 s.", "Our DFT code, HSE06 single point (4 atoms, 108 k-points): 13 s on 16 vCPUs (AMD EPYC).", "Our DFT code, r²SCAN DFPT Γ-point phonons, permittivity and Born charges with their ground state (4 atoms, 108 k-points, 864-point k-mesh for the field's response in a reduced basis, 1,176-point k-mesh for the sum of the electric susceptibility): 4.5 min on 4 vCPUs (AMD EPYC).", "pydefect, finite-size charge corrections, 18 runs: 2 to 4 s each on 4 vCPUs, summing to 51 s.", "Its runs, timed or not, include those on the perfect crystal, and the semilocal search for the defect's structures."]}}